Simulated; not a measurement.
{"formula": "Mg3Ag3Au2", "space_group": "Pmmm", "property": "plasma frequency and Fermi velocity", "method": {"name": "r²SCAN", "program": "The DFT code and BoltzTraP2 26.3.1", "known_error": "In our tests on 28 metals, its plasma frequencies missed the measured ones by 13% in the median and were mostly too high, most of all in the magnets Fe and FeSn, at 1.7 and 2.6 times the measured."}, "notes": ["BoltzTraP2 interpolated the bands from 1694 irreducible k-points. The sums over the Fermi surface are at 300 K, without spin–orbit coupling. The plasma frequency is Drude's, unscreened. All electrons are taken to have one mean free path λ, which isn't calculated. Correlations that make electrons heavier are left out."], "values": {"plasma_frequency_eV": 7.72, "rms_fermi_velocity_1e5_m_per_s": 12.1, "resistivity_times_mean_free_path_1e-16_ohm_m2": 10.2, "lowest_plasma_frequency_eV": 7.6, "highest_plasma_frequency_eV": 7.84, "resistivity_times_mean_free_path_along_best_axis_1e-16_ohm_m2": 9.94, "resistivity_times_mean_free_path_along_worst_axis_1e-16_ohm_m2": 10.6}, "structure": {"cell": {"a": 4.488, "b": 4.537, "c": 6.897}, "sites": [["Mg", "1a", 0, 0, 0], ["Mg", "1c", 0, 0, 0.5], ["Mg", "1f", 0.5, 0.5, 0], ["Ag", "1h", 0.5, 0.5, 0.5], ["Ag", "2r", 0, 0.5, 0.247], ["Au", "2s", 0.5, 0, 0.2425]], "relaxed_in": "r²SCAN", "starting_structure": "a calculated one from the Alexandria database"}, "ground_state": {"method": "r²SCAN", "program": "dft", "energy_above_hull_meV_per_atom": 43, "magnetic_order": "none"}, "notes_on_the_results": {"notes": ["The plasma frequency is 7.84 eV along a, 7.70 along b and 7.60 along c, with a root mean square of 7.72. On their own k-mesh, these sums have 0.27 states per eV and atom at the Fermi level.", "The resistivity times λ is 9.94 × 10⁻¹⁶ Ω m² along a, 10.2 along b and 10.6 along c, with a harmonic mean of 10.2."]}, "run_times": {"this_property": ["r²SCAN single point with band energies (8 atoms, 288 k-points, bands at 105 k-points): 18 s on 4 vCPUs (AMD EPYC).", "r²SCAN single point with band energies, 7 runs (8 atoms, 288 k-points): from 8 s (bands at 252 k-points) to 18 s (bands at 847 k-points) on 16 vCPUs (AMD EPYC), summing to 92 s.", "BoltzTraP2, band interpolation and Boltzmann transport, 4 runs (8 atoms, 7 bands): from 22 s (105 irreducible k-points) to 52 s (1,694 irreducible k-points) on 4 vCPUs (AMD EPYC), summing to 2.1 min.", "Together these used 34 vCPU-minutes."]}}